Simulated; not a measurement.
{"material": "Co₂Zn₁₁", "family": "compounds of solder joints and wire bonds", "design": {"compound": "Co2Zn11", "pad": "Co", "solder": "Zn"}, "formula": "Co2Zn11", "started_from": "a measured structure of the plain compound (Xie and Miller, Chemistry of Materials, 2014; Crystallography Open Database 4001928)", "space_group_of_that_start": "I-43m", "method": "r²SCAN, at 0 K, with the cell and atoms relaxed and without spin–orbit coupling", "check_against_measurements": {"summary": "For plain compounds the change of volume passed its check against diffraction, where differences between two missed by 1.6 percentage points (root mean square, 106 crystals), or 2.1 for those of Fe and Co (19). Differences in the heat missed calorimetry's by 11 kJ for each mole of atoms on 44 crystals, and by 9 on 8 of Fe and Co. Young's modulus was compared with measurements on 15, one of them calculated in another structure, while Fe₃Al, tried later, gave no value. The energy above rivals is unchecked.", "properties": {"change of volume": {"bar": "met", "least_change_taken_as_resolved": "2.2 percentage points"}, "heat of reaction": {"bar": "missed, with an error in a change of 11 kJ for each mole of atoms, against a bar of 8 and 27 for predicting no change", "least_change_taken_as_resolved": "11.1 kJ/mol of atoms"}, "Young's modulus": {"bar": "missed, with an error in a ratio of a factor of 1.33, against a bar of 1.22 and 1.58 for predicting no change", "least_change_taken_as_resolved": "34%"}}}, "warnings": "The compound is in the lowest of the ordered structures that were tried, which isn't always the one that is known, and it may form only when hot or under pressure. Most measured compounds of Cu, Ni, Fe and Co give out more heat than is calculated, so a positive heat needn't mean that one doesn't form. The rivals are the elements and a list of binary compounds, calculated in the same way, with no solid solutions or ternary compounds. Phonons aren't tested.", "volume_change_on_forming_from_the_solid_elements_percent": -4.39, "heat_of_formation_kJ_per_mole_of_atoms": -6.75, "energy_above_its_rivals_kJ_per_mole_of_atoms": -2.46, "rivals_lowest_mixture_by_shares_of_the_atoms": {"Co": 0.089, "CoZn13": 0.911}, "largest_move_of_an_atom_on_relaxing_angstrom": 0.02, "largest_strain_of_the_cells_shape_percent": 0.0, "passes_the_test_of_stability": true, "test_of_stability": "On relaxing, no atom moves by over 0.6 Å and the cell's shape strains by at most 12%. The crystal also lies at most 5 kJ for each mole of atoms above its rivals, or, if the compound without additives already lies above its own rivals, at most 5 kJ more than that.", "volume_cubic_angstrom_per_atom": 13.236, "density_g_per_cm3": 8.078, "structure_before_relaxing": {"cell_angstrom": [[-4.4825, 4.4825, 4.4825], [4.4825, -4.4825, 4.4825], [4.4825, 4.4825, -4.4825]], "symbols": ["Co", "Co", "Co", "Co", "Zn", "Zn", "Zn", "Zn", "Zn", "Zn", "Zn", "Zn", "Zn", "Zn", "Zn", "Zn", "Zn", "Zn", "Zn", "Zn", "Zn", "Zn", "Zn", "Zn", "Zn", "Zn"], "fractional_positions": [[0.3438, 0.3438, 0.3438], [0.6562, 0.0, 0.0], [-0.0, -0.0, 0.6562], [0.0, 0.6562, 0.0], [0.7918, 0.7918, 0.7918], [0.2082, 0.0, 0.0], [-0.0, 0.0, 0.2082], [-0.0, 0.2082, 0.0], [0.0, 0.3542, 0.3542], [0.6458, 0.0, 0.6458], [0.0, 0.6458, 0.6458], [0.3542, 0.0, 0.3542], [0.6458, 0.6458, 0.0], [0.3542, 0.3542, 0.0], [0.6479, 0.6479, 0.3886], [0.3521, 0.7407, 0.0], [0.2593, 0.2593, 0.6114], [0.7407, 0.3521, 0.0], [0.3886, 0.6479, 0.6479], [-0.0, 0.3521, 0.7407], [0.6114, 0.2593, 0.2593], [-0.0, 0.7407, 0.3521], [0.6479, 0.3886, 0.6479], [0.7407, 0.0, 0.3521], [0.2593, 0.6114, 0.2593], [0.3521, 0.0, 0.7407]]}, "structure_after_relaxing": {"cell_angstrom": [[-4.4146, 4.4146, 4.4146], [4.4146, -4.4146, 4.4146], [4.4146, 4.4146, -4.4146]], "symbols": ["Co", "Co", "Co", "Co", "Zn", "Zn", "Zn", "Zn", "Zn", "Zn", "Zn", "Zn", "Zn", "Zn", "Zn", "Zn", "Zn", "Zn", "Zn", "Zn", "Zn", "Zn", "Zn", "Zn", "Zn", "Zn"], "fractional_positions": [[0.34588, 0.34588, 0.34588], [0.65412, -0.0, -0.0], [-0.0, -0.0, 0.65412], [-0.0, 0.65412, -0.0], [0.79296, 0.79296, 0.79296], [0.20704, -0.0, -0.0], [-0.0, -0.0, 0.20704], [-0.0, 0.20704, -0.0], [-0.0, 0.35497, 0.35497], [0.64503, -0.0, 0.64503], [-0.0, 0.64503, 0.64503], [0.35497, -0.0, 0.35497], [0.64503, 0.64503, -0.0], [0.35497, 0.35497, -0.0], [0.64751, 0.64751, 0.38961], [0.35249, 0.7421, -0.0], [0.2579, 0.2579, 0.61039], [0.7421, 0.35249, -0.0], [0.38961, 0.64751, 0.64751], [-0.0, 0.35249, 0.7421], [0.61039, 0.2579, 0.2579], [-0.0, 0.7421, 0.35249], [0.64751, 0.38961, 0.64751], [0.7421, -0.0, 0.35249], [0.2579, 0.61039, 0.2579], [0.35249, -0.0, 0.7421]]}, "hill_moduli_GPa": {"young": 148.7, "bulk": 115.3, "shear": 57.8}, "elastic_constants_in_the_relaxed_structures_axes_GPa": [[222.5, 61.7, 61.7, 0.0, -0.0, -0.0], [61.7, 222.5, 61.7, 0.0, -0.0, -0.0], [61.7, 61.7, 222.5, 0.0, -0.0, 0.0], [0.0, 0.0, 0.0, 46.3, 0.0, 0.0], [-0.0, -0.0, -0.0, 0.0, 46.3, 0.0], [-0.0, -0.0, 0.0, 0.0, 0.0, 46.3]], "elasticity": "Voigt order xx, yy, zz, yz, xz, xy, with engineering shears, from stresses under strains of about 1% with the atoms relaxed. The moduli are Hill's means for random grains.", "moments_from_a_parallel_start_bohr_magnetons": [0.83, 0.83, 0.83, 0.83, -0.02, -0.02, -0.02, -0.02, -0.01, -0.01, -0.01, -0.01, -0.01, -0.01, -0.02, -0.02, -0.02, -0.02, -0.02, -0.02, -0.02, -0.02, -0.02, -0.02, -0.02, -0.02], "run_times": ["r²SCAN relaxation of the cell, 2 runs (26 atoms): 117 to 205 s each on 16 vCPUs (AMD EPYC).", "r²SCAN relaxation in a strained cell, 3 runs (26 atoms): 595 to 1,853 s each on 16 vCPUs (AMD EPYC, Intel Xeon)."]}